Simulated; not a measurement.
{"formula": "Cs2RbBAs2", "space_group": "C2/c", "property": "spin–orbit splittings at the band edges", "method": {"name": "r²SCAN with spin–orbit coupling", "program": "dft", "known_error": "In our tests on 11 semiconductors with no atom heavier than tellurium, r²SCAN's split-off energies were typically 5% under the measured ones (in Carrier and Wei, arXiv:cond-mat/0403409), while its gaps are usually too narrow, and its spin splittings have had only one test against measurement (Sakano et al., arXiv:1205.3005)."}, "notes": ["The bands, and so the gap, were made self-consistent with spin–orbit coupling, with no atom moved.", "The crystal has an inversion, which with time reversal keeps every level twofold, so no band's spins are split.", "Coordinates of k are in the reciprocal axes of the conventional cell.", "The remaining notes are on the crystal's structure and ground state.", "The gap in r²SCAN+rVV10 is typically 20 to 30% too narrow, by our tests."], "values": {"r²SCAN_gap_without_the_coupling_eV": 1.8, "r²SCAN_gap_with_the_coupling_eV": 1.78, "valence_top_at": "near k = (0, 0.58, 0)", "conduction_bottom_at": "near k = (0.65, 0, −0.38)", "valence_spin_splitting_meV": 0, "valence_spin_splitting_coefficient_α_eV_Å": 0, "conduction_spin_splitting_meV": 0, "conduction_spin_splitting_coefficient_α_eV_Å": 0}, "structure": {"cell": {"a": 9.725, "b": 9.861, "c": 9.864, "beta": 110.8}, "sites": [["Cs", "8f", 0.1985, 0.052, 0.4824], ["Rb", "4e", 0, 0.648, 0.25], ["B", "4e", 0, 0.2921, 0.25], ["As", "8f", 0.1249, 0.2888, 0.1433]], "relaxed_in": "r²SCAN+rVV10", "starting_structure": "a calculated one, made by putting other elements into a structure from the Materials Project or the Crystallography Open Database and relaxing it with the learned potential PET-OMat"}, "ground_state": {"method": "r²SCAN+rVV10", "program": "dft", "energy_above_hull_meV_per_atom": 9, "magnetic_order": "none"}, "notes_on_the_results": {"notes": ["Without the coupling, neither edge is a threefold level that lies clear of the other bands, so no split-off energy is given."]}, "run_times": {"this_property": ["r²SCAN single point, 2 runs (12 atoms): 13 s (24 k-points) and 29 s (96 k-points) on 4 vCPUs (Intel Xeon).", "r²SCAN single point with band energies, 2 runs (12 atoms, 24 k-points): 6 s (bands at 45 k-points) and 11 s (bands at 74 k-points) on 16 vCPUs (AMD EPYC).", "r²SCAN single point with band energies (12 atoms, 24 k-points, bands at 35 k-points): 21 s on 4 vCPUs (Intel Xeon).", "r²SCAN+SOC single point with band energies (12 atoms, 24 k-points, with a search for the band edges over many further k-points): 12 s on 16 vCPUs (AMD EPYC).", "Together these used 12 vCPU-minutes."]}}